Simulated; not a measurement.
{"formula": "Tl2PuSnTe4", "space_group": "P2/m", "property": "magnetic ground state among collinear orders", "method": {"name": "r²SCAN+rVV10", "program": "dft", "known_error": "On compounds of Ce, Yb and the actinides in our tests, it told rightly whether a magnet has a net moment or is an antiferromagnet in 29 of 41, and gave moments to 30 of 43 that have no magnetic order."}, "notes": ["The moments are spins alone, and a site's is that within a sphere whose radius is about 0.4 of its atom's shortest bond.", "A label such as Te1 counts that element's sites, in the structure's order.", "The values with spin–orbit coupling rest on a further run, with no atom moved and the spins started along c. All the others leave it out. A small change in an actinide's spin doesn't show that the coupling matters little.", "A partly filled 5f shell has several states in r²SCAN, and a calculation can end in one that is up to 0.1 eV per atom above the lowest, with another gap and another ranking of the magnetic orders. In our tests, r²SCAN's volumes for metals with moments on plutonium ran from 6% too small to 10% too large.", "The moments on plutonium are the spins alone, without the orbital moment, which opposes the spin and is usually as large or larger. The real moments on plutonium, and their order, may be quite different, and in many such metals they vanish. With five 5f electrons plutonium's real moment is about 1 μB at most, and with six it is zero, so a larger spin here doesn't mean a larger real moment.", "DFT can miss strong correlation in the 5f bands of plutonium, so the real states at the Fermi level may be quite different.", "r²SCAN+rVV10 can give a metal moments that are too large, or that the real one lacks, and can choose the wrong order."], "caution": "Some of these results are doubtful; see the notes after them.", "values": {"magnetic_order": "antiferromagnetic", "kind_of_order_is_decided_in_this_method": true, "net_moment_μB_per_formula_unit": 0.0, "site_moments_μB": {"Pu": [4.85, -4.85], "Te1": [0.09, -0.09]}, "with_spin_orbit": {"sizes_of_spin_moments_μB": {"Pu": 4.6}}, "without_it_on_the_same_k_points": {"sizes_of_spin_moments_μB": {"Pu": 4.86}}, "list_of_orders": [{"order": "the ground state's order (spins opposed in none of the Pu–Pu pairs at 4.36 Å, none at 7.88 Å and all at 8.32 Å)", "energy_meV_per_magnetic_atom": -12.1}, {"order": "parallel spins", "energy_meV_per_magnetic_atom": 0}, {"order": "spins opposed in none of the Pu–Pu pairs at 4.36 Å, all at 7.88 Å and all at 8.32 Å", "energy_meV_per_magnetic_atom": 0.0}, {"order": "spins opposed in none of the Pu–Pu pairs at 4.36 Å, all at 7.88 Å and none at 8.32 Å", "energy_meV_per_magnetic_atom": 2.1}, {"order": "spins opposed in all of the Pu–Pu pairs at 4.36 Å, all at 7.88 Å and all at 8.32 Å", "energy_meV_per_magnetic_atom": 3.1}]}, "structure": {"cell": {"a": 7.889, "b": 4.35, "c": 8.33, "beta": 107.42}, "sites": [["Tl", "1a", 0, 0, 0], ["Tl", "1e", 0.5, 0.5, 0], ["Pu", "1f", 0, 0.5, 0.5], ["Sn", "1g", 0.5, 0, 0.5], ["Te", "2m", 0.2383, 0, 0.7213], ["Te", "2n", 0.2566, 0.5, 0.2782]], "relaxed_in": "r²SCAN+rVV10", "starting_structure": "a calculated one from the Alexandria database"}, "ground_state": {"method": "r²SCAN+rVV10", "program": "dft", "energy_above_hull_meV_per_atom": 30}, "notes_on_the_results": {"notes": ["By their coarse meshes of k-points, the list's energies can be several meV off.", "Spins are parallel out to 7.89 Å, and opposed in all of the Pu–Pu pairs at 8.33 Å and in none at 8.70 Å. The spins form alternating (001) layers, 7.9 Å apart.", "This is the lowest state found from eight collinear starts. The list's distances and energies, per Pu, are from rougher runs with fewer k-points, on the structure relaxed from parallel spins. With the two compared states relaxed and with the full k-points, this state lies 11.6 meV per Pu below parallel spins. The list leaves out further states, from +4.7 up."]}}